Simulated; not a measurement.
{"formula": "CrFe", "space_group": "Cmme", "property": "plasma frequency and Fermi velocity", "method": {"name": "r²SCAN", "program": "The DFT code and BoltzTraP2 26.3.1", "known_error": "In our tests on 28 metals, its plasma frequencies missed the measured ones by 13% in the median and were mostly too high, most of all in the magnets Fe and FeSn, at 1.7 and 2.6 times the measured."}, "notes": ["BoltzTraP2 interpolated the bands from 1090 irreducible k-points. The sums over the Fermi surface are at 300 K, without spin–orbit coupling. The plasma frequency is Drude's, unscreened. All electrons are taken to have one mean free path λ, which isn't calculated. Correlations that make electrons heavier are left out.", "These are the figures of the magnetic order that is given, and can change much with that order.", "The remaining notes are on the crystal's structure and ground state.", "r²SCAN puts the magnetic metals Cr, Fe and Co too low in energy beside many of their compounds, so one that has been made can seem unstable, most of all where that element is among its competing phases.", "r²SCAN can give a metal moments that are too large, or that the real one lacks, and can choose the wrong order."], "caution": "The crystal's structure or ground state is in some doubt; see the notes after the results.", "structure": {"cell": {"a": 2.864, "b": 3.963, "c": 8.035}, "sites": [["Cr", "4g", 0, 0.25, 0.1229], ["Fe", "4g", 0, 0.25, 0.6252]], "relaxed_in": "r²SCAN", "starting_structure": "a calculated one from the Alexandria database"}, "values": {"plasma_frequency_eV": 4.58, "rms_fermi_velocity_1e5_m_per_s": 3.66, "resistivity_times_mean_free_path_1e-16_ohm_m2": 9.37, "lowest_plasma_frequency_eV": 1.8, "highest_plasma_frequency_eV": 5.57, "resistivity_times_mean_free_path_along_best_axis_1e-16_ohm_m2": 6.51, "resistivity_times_mean_free_path_along_worst_axis_1e-16_ohm_m2": 51.7}, "ground_state": {"method": "r²SCAN", "program": "dft", "energy_above_hull_meV_per_atom": 192, "magnetic_order": "antiferromagnetic", "kind_of_order_is_decided_in_this_method": false}, "notes_on_the_results": {"notes": ["The plasma frequency is 5.57 eV along b, 5.35 along a and 1.80 along c, with a root mean square of 4.58. On their own k-mesh, these sums have 0.69 states per eV and atom at the Fermi level.", "The resistivity times λ is 6.51 × 10⁻¹⁶ Ω m² along a, 6.80 along b and 51.7 along c, with a harmonic mean of 9.37.", "The remaining notes are on the crystal's structure and ground state.", "The magnetic order is undecided, since the lowest states are too close to rank with confidence."]}, "run_times": {"this_property": ["r²SCAN single point with band energies, 6 runs (8 atoms, 2,304 k-points, spin-polarised): from 27 s (bands at 166 k-points) to 36 s (bands at 545 k-points) on 16 vCPUs (AMD EPYC), summing to 3.1 min.", "BoltzTraP2, band interpolation and Boltzmann transport, 3 runs (8 atoms, 26 bands): from 12 s (166 irreducible k-points) to 21 s (1,090 irreducible k-points) on 4 vCPUs (AMD EPYC), summing to 47 s.", "Together these used 53 vCPU-minutes."]}}